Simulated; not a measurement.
{"formula": "Pm2GeCl2", "space_group": "R-3m", "property": "one free layer's structure and bands, and the energy to peel it off the crystal", "method": {"name": "r²SCAN+rVV10, with HSE06 for the gap that is marked so", "program": "our DFT code", "known_error": "In our tests its exfoliation energies lay within the wide scatter of measurements for three crystals and 35% under the one measurement for a fourth, the gaps of 11 monolayers were on average a fifth narrower than tunnelling spectra give on a substrate (which itself narrows them), and the ionisation energies of three dichalcogenides were within 0.15 eV of the usual values on a substrate, so that with the narrow gaps their affinities came out 0.4 to 0.6 eV too large, while wide-gap BN's ionisation energy was 1.5 eV too small. Those tests were all without HSE06."}, "notes": ["The band edges leave out the 4f levels of Pm, which may really lie in the gap and set the ionisation energy or the affinity.", "The layer's values leave out spin–orbit coupling.", "The shortest contact between the crystal's layers is Cl–Cl.", "The layer was relaxed with about 14 Å of vacuum between its images, keeping its symmetry, and wasn't tested for distortions or unstable vibrations. Its cell is converged to about 0.3% by its stress, with any steps made between relaxations in fixed cells.", "The space group and the ground state are the bulk crystal's, as are the sizes of the errors in the later notes, though their warnings about the method hold for the layer too.", "The remaining notes are on the crystal's structure and ground state.", "Pm is calculated as trivalent, with its 4f electrons held in the core, so their moment and levels are left out. Its PAW file is pslibrary's, regenerated with an added f projector that was set by agreement with VASP."], "caution": "Some of these results are doubtful; see the notes after them.", "structure": {"free_layer": {"layer_group_in_its_standard_setting": "p-3m1", "cell": {"a": 4.186, "b": 4.186, "gamma": 120.0}, "columns": ["element", "x", "y", "height_Å"], "atoms": [["Pm", 0.6667, 0.3333, -1.672], ["Pm", 0.3333, 0.6667, 1.672], ["Ge", 0.0, 0.0, 0.0], ["Cl", 0.3333, 0.6667, -3.25], ["Cl", 0.6667, 0.3333, 3.25]], "relaxed_in": "r²SCAN+rVV10"}, "bulk_crystal": {"cell": {"a": 4.186, "c": 27.853}, "sites": [["Pm", "6c", 0, 0, 0.3933], ["Ge", "3a", 0, 0, 0], ["Cl", "6c", 0, 0, 0.217]], "relaxed_in": "r²SCAN+rVV10", "starting_structure": "a calculated one from the Alexandria database"}}, "values": {"exfoliation_energy_meV_per_Å2": 12.7, "exfoliation_energy_meV_per_atom": 38, "exfoliation_energy_from_a_better_stacking_meV_per_Å2": 14.2, "layer_band_gap_eV": 0.32, "layer_gap_is_direct": false, "layer_least_direct_gap_eV": 0.63, "layer_valence_top_at": "Γ", "layer_conduction_bottom_at": "M", "layer_band_gap_hse06_eV": 0.5, "layer_ionisation_energy_eV": 4.61, "layer_electron_affinity_eV": 4.3, "layer_magnetic_order_without_4f_moments": "none", "layer_thickness_between_outermost_nuclei_Å": 6.5, "layer_strain_when_freed_percent": 0.0, "layer_spacing_in_the_crystal_Å": 9.28, "shortest_contact_between_layers_Å": 3.7}, "ground_state": {"method": "r²SCAN+rVV10", "program": "our DFT code", "energy_above_hull_meV_per_atom": 5, "magnetic_order_without_4f_moments": "none"}, "notes_on_the_results": {"notes": ["By an estimate from runs of rigid layers, the crystal would gain 1.5 meV/Å² by sliding its layers to another stacking.", "Where the edges lie is less sure than the gap, since other valleys may come close.", "In HSE06, by our DFT code, at the same positions and without spin–orbit coupling, the layer's gap is 0.50 eV, indirect by 0.37 eV. The crystal's gap in HSE06 is 0.43 eV.", "The remaining notes are on the crystal's structure and ground state.", "The crystal lies 5 meV per atom above another structure of this formula, one from Alexandria in space group P-3m1.", "Going by its neighbours Nd and Sm, Pm is probably divalent in salts such as its diiodide, but is held trivalent here. So this crystal may really lie above a mixture that holds Pm²⁺.", "In r²SCAN+rVV10, a gap as narrow as this crystal's is often half the real one, or less."]}, "run_times": {"this_property": ["Our DFT code, r²SCAN+rVV10 single point, 7 runs (5 atoms): from 7 s (64 k-points, cell with vacuum) to 17 s (256 k-points) on 4 vCPUs (Intel Xeon), summing to 74 s.", "Our DFT code, r²SCAN+rVV10 relaxation in a fixed cell, 2 runs (5 atoms, 64 k-points, cell with vacuum, 4 steps): 11 to 18 s each on 4 vCPUs (Intel Xeon).", "Our DFT code, r²SCAN+rVV10 single point with band energies, 2 runs (5 atoms, 64 k-points, cell with vacuum): 12 s (bands at 33 k-points) and 19 s (bands at 71 k-points) on 4 vCPUs (Intel Xeon).", "Our DFT code, HSE06 single point with band energies, 3 runs (5 atoms): from 30 s (121 k-points, bands at 3 k-points) to 2.0 min (98 k-points, bands at 2 k-points, cell with vacuum) on 16 vCPUs, summing to 4.4 min.", "Together these used 79 vCPU-minutes."]}}